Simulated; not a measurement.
{"formula": "Ca2InGaS5", "space_group": "Cmc2_1", "property": "band gap", "method": {"name": "HSE06, without phonons or spin–orbit coupling, but for the values that name the coupling", "program": "dft", "known_error": "In our tests on 150 semiconductors to which it gave 1 to 4 eV, HSE06 missed the measured gap by 0.3 eV on average, and was up to about 1 eV too narrow in ionic ones."}, "notes": ["Coordinates of k are in the reciprocal axes of the conventional cell."], "structure": {"cell": {"a": 3.775, "b": 17.378, "c": 11.868}, "sites": [["Ca", "4a", 0, 0.1084, 0], ["Ca", "4a", 0, 0.1234, 0.3584], ["In", "4a", 0, 0.2175, 0.6403], ["Ga", "4a", 0, 0.4418, 0.2315], ["S", "4a", 0, 0.0451, 0.6221], ["S", "4a", 0, 0.2829, 0.9905], ["S", "4a", 0, 0.3153, 0.2895], ["S", "4a", 0, 0.3603, 0.6723], ["S", "4a", 0, 0.5006, 0.3976]], "relaxed_in": "r²SCAN", "starting_structure": "a calculated one from the Alexandria database"}, "values": {"band_gap_eV": 2.88, "gap_type": "indirect", "valence_top_at": "Γ", "conduction_bottom_at": "zone-boundary point k = (0, 1, 0)", "least_direct_gap_eV": 2.97, "least_direct_gap_at": "zone-boundary point k = (0, 1, 0)", "band_gap_with_spin_orbit_eV": 2.87}, "ground_state": {"method": "r²SCAN", "program": "dft", "energy_above_hull_meV_per_atom": 37, "band_gap_eV": 2.3, "magnetic_order": "none"}, "notes_on_the_results": {"notes": ["The gap with spin–orbit coupling is HSE06's, less the 0.01 eV that the coupling takes from the gap in r²SCAN on this structure."]}, "run_times": {"this_property": ["HSE06 single point with band energies (18 atoms, 24 k-points, bands at 5 k-points): 58 s on 16 vCPUs (AMD EPYC).", "r²SCAN+SOC single point with band energies (18 atoms, 24 k-points, with a search for the band edges over many further k-points): 1.9 min on 16 vCPUs (AMD EPYC).", "Together these used 46 vCPU-minutes.", "Of these, the runs added for a study of the band edges with spin–orbit coupling (methods run: r²SCAN+SOC) used 31 vCPU-minutes.", "A calculation may also rest on runs that weren't added for it."]}}